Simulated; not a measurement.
{"formula": "Zr6AlO", "space_group": "R-3", "property": "electric field gradients and quadrupole couplings", "method": {"name": "r²SCAN", "program": "dft", "known_error": "In our tests on 74 crystals, 83 quadrupole couplings of various elements lay typically 10% from the measured ones, and within 25% four times in five, though small ones can be far off."}, "notes": ["The gradients are for atoms at rest. Vzz is the tensor's principal value of largest size. A coupling is the size of eQVzz/h, for the isotope's tabulated quadrupole moment Q (Stone, IAEA, INDC(NDS)-0833, 2021)."], "caution": "Some of these results are doubtful; see the notes after them.", "values": {"sites": {"Zr": {"Vzz_1e21_V_per_m2": 1.67, "asymmetry": 0.87, "isotope": "91Zr", "quadrupole_coupling_size_MHz": 7.1, "highest_NQR_line_MHz": 1.92}, "Al": {"Vzz_1e21_V_per_m2": 0.93, "asymmetry": 0.0, "Vzz_axis": "along c", "isotope": "27Al", "quadrupole_coupling_size_MHz": 3.28, "highest_NQR_line_MHz": 0.985}, "O": {"Vzz_1e21_V_per_m2": 0.81, "asymmetry": 0.0, "isotope": "17O", "quadrupole_coupling_size_MHz": 0.499, "highest_NQR_line_MHz": 0.15}}}, "structure": {"cell": {"a": 8.475, "c": 7.646}, "sites": [["Zr", "18f", 0.0732, 0.2522, 0.6625], ["Al", "3a", 0, 0, 0], ["O", "3b", 0, 0, 0.5]], "relaxed_in": "r²SCAN", "starting_structure": "a calculated one from the Alexandria database"}, "ground_state": {"method": "r²SCAN", "program": "dft", "energy_above_hull_meV_per_atom": 89, "magnetic_order": "none"}, "notes_on_the_results": {"notes": ["By Löwdin's projections, Al's p orbital along the axis of Vzz holds 0.89 electrons, and the two across it 0.90 each on average. These counts move charge from anions to cations, so they compare only between sites with like neighbours, and to about 0.03 electron. In our tests an imbalance of under 0.2 electron followed the gradient poorly.", "At Zr and O, a coarser mesh of k-points may change the gradient by up to a quarter, or by 0.04 × 10²¹ V/m² where it is small.", "Where the asymmetry is near 1, Vzz's sign and axis say little."]}, "run_times": {"this_property": ["r²SCAN single point with electric field gradients, 2 runs (8 atoms): 7 s (1,280 k-points) and 12 s (2,500 k-points) on 16 vCPUs (AMD EPYC).", "r²SCAN single point (8 atoms, 540 k-points): 16 s on 4 vCPUs (AMD EPYC).", "Together these used 6.1 vCPU-minutes."]}}